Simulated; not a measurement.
{"formula": "BaPtPuO6", "space_group": "P-31c", "property": "a calculation that gave no result", "of": {"calculation": "an absorption spectrum", "settings": {"gap": "HSE06", "wavelength": 589, "thickness": 500}}, "method": {"name": "an absorption spectrum, for the crystal as relaxed in r²SCAN", "program": "dft"}, "notes": ["The remaining notes are on the crystal's structure and ground state.", "A partly filled 5f shell has several states in r²SCAN, and a calculation can end in one that is up to 0.1 eV per atom above the lowest, with another gap and another ranking of the magnetic orders.", "With moments on an open 5f shell, the gap in r²SCAN was typically one to two thirds of HSE06's in our tests, both without spin–orbit coupling, which may narrow them.", "r²SCAN can choose the wrong magnetic order, or give one to a crystal that really has none."], "caution": "The crystal's structure or ground state is in some doubt; see the notes after the results.", "structure": {"cell": {"a": 5.338, "c": 11.898}, "sites": [["Ba", "2b", 0, 0, 0], ["Pt", "2c", "1/3", "2/3", 0.25], ["Pu", "2d", "2/3", "1/3", 0.25], ["O", "12i", 0.0091, 0.3676, 0.1546]], "relaxed_in": "r²SCAN", "starting_structure": "a calculated one from the Alexandria database"}, "ground_state": {"method": "r²SCAN", "program": "dft", "energy_above_hull_meV_per_atom": 86, "magnetic_order": "ferromagnetic", "kind_of_order_is_decided_in_this_method": false}, "notes_on_the_results": {"notes": ["The electrons settled in another state when the spectrum was calculated.", "The remaining notes are on the crystal's structure and ground state.", "The ground state's moments on plutonium are the spins alone, without the orbital moments that spin–orbit coupling brings. The real moments on plutonium, and their order, may be quite different, or they may vanish.", "The magnetic order is undecided, since the lowest states are too close to rank with confidence.", "The gap depends on the order: in r²SCAN and on the same k-points, another state, with opposed spins and no net moment, has a gap that is 0.06 eV wider.", "A distortion to a lower symmetry strains the crystal by up to 0.4% and shifts atoms by up to 0.04 Å, which is averaged out in the structure that is given."]}, "run_times": {"this_calculation": ["r²SCAN single point with independent-particle optics (18 atoms, 147 k-points, 1 k-point for the optics, 69 empty bands, spin-polarised): 2.0 min on 16 vCPUs (Intel Xeon)."]}}